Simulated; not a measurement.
{"formula": "ScZr4TiSi4", "space_group": "P4/m", "property": "Bader charges", "method": {"name": "r²SCAN, with Bader's analysis of the density", "program": "our DFT code", "known_error": "In our tests on over 100 crystals, our DFT code's and VASP's mean charges of an element differed by 0.01 e in the median, and by about 0.3 e at most, in perchlorates, where our DFT code's match a calculation with all the electrons."}, "notes": ["A Bader charge is not an oxidation state: in a salt it's usually smaller, and in an alloy it also counts how the atoms share the space.", "Our own script averages the atoms' charges, and gives any maximum of the density on a bond between two like atoms of a non-metal or metalloid to those atoms.", "Electrons between the atoms, as in an electride, count as an atom's unless the density has a maximum there.", "The remaining notes are on the crystal's structure and ground state.", "r²SCAN can give a metal moments that are too large, or that the real one lacks, and can choose the wrong order."], "structure": {"cell": {"a": 6.974, "c": 3.757}, "sites": [["Sc", "1a", 0, 0, 0], ["Zr", "4k", 0.1776, 0.3323, 0.5], ["Ti", "1c", 0.5, 0.5, 0], ["Si", "4j", 0.1263, 0.6224, 0]], "relaxed_in": "r²SCAN", "starting_structure": "a calculated one, made by putting other elements into a structure from the Materials Project or the Crystallography Open Database and relaxing it with the learned potential PET-OMat"}, "values": {"mean_charges_e": {"Sc": 1.35, "Zr": 1.17, "Ti": 0.93, "Si": -1.74}, "mean_basin_volumes_Å3": {"Sc": 12.1, "Zr": 16.5, "Ti": 13.8, "Si": 22.7}}, "ground_state": {"method": "r²SCAN", "program": "our DFT code", "energy_above_hull_meV_per_atom": 28, "magnetic_order": "ferrimagnetic"}, "run_times": {"this_property": ["Our DFT code, r²SCAN single point with Bader charges (20 atoms, 256 k-points, spin-polarised): 2.8 min on 16 vCPUs (AMD EPYC)."]}}